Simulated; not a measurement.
{"material": "amorphous Si₃N₄", "defect": "Ta in place of Si", "method": "These results are calculated by density functional theory, in the hybrid HSE06 unless a key names another functional. The film is modelled by 6 periodic cells, with no surface, which were chosen from 32 for a low energy, a wide gap and few dangling bonds. First learned NEP potentials quenched them from the melt at about 20 K/ps and a chosen density, with springs against gas molecules, and the learned PET-MAD-S 1.6 annealed those. r²SCAN then aged each by keeping whichever of over 100 local disturbances lowered it, and r²SCAN+rVV10 relaxed it to zero stress. Plain r²SCAN then relaxed its atoms once more. Each site is a random Si atom of a cell. The film only relaxes about the defect, and isn't melted or annealed with it, so an impurity that was there during growth may be bonded otherwise. Our plane-wave PAW DFT code relaxed each charge at fixed volume and spin, first in r²SCAN (500 eV) from distorted starts and from the neighbouring charges' structures, and then in HSE06 (450 eV) from the best of those, at Γ. Spin–orbit coupling and zero-point motion are left out. Charged cells have Kumagai and Oba's correction, and vertical levels that of Gake et al., both in our own code, with the film's dielectric constants from perturbation theory in r²SCAN, at Γ in one to three of its cells.", "known_error": "In our tests, mostly on vacancies, H and main-group guests in oxides and nitrides, a site's thermodynamic level in HSE06 moved by 0.05 eV in VASP at the same structures (root mean square), by 0.2 in a cell four times as large, and by 0.2 with 60% more starts, which moved a mean of six sites by 0.1. Most hardly moved, and a few by 1 eV or more. Those starts moved HSE06's vertical levels by 0.4 eV, and formation energies in both HSE06 and r²SCAN by 0.2, apart from two sites in Si₃N₄. Where we compared them, HSE06's gaps of such cells lay from about 1.5 eV under measured ones (SiO₂ and AlN) to about 1 over (Nb₂O₅), so whether a level near an edge is in a real film's gap isn't settled.", "check_against_measurements": "We found no measured level of an identified defect in an amorphous nitride. In HSE06, eleven vertical levels in amorphous oxides were 0.9 eV from measured absorption, photoemission and detrapping energies (root mean square), which misses our bar of 0.6, though an absorption also has the attraction that these leave out. The error in a change was 1.2 eV, against 2.1 for predicting none. HSE06's thermodynamic levels in two silicate glasses failed against redox potentials in melts: under 80% of pairs were in order, and changes were worse than predicting none. A melt compensates each charge and these cells don't, and the errors follow the defect's charge, by about 1 eV for each unit.", "definitions": "A level is the Fermi level at which two relaxed charges are equal in energy, whatever barrier lies between them. A vertical level keeps the atoms of its first charge, and has no attraction between electron and hole. Each method's edges are its own highest filled and lowest empty levels of the same cell with nothing added. They can be tail states, and they and the film's own traps can lie on the miscoordinated atoms that a fast quench leaves. U is the level at which a charge gains an electron less that at which it loses one. It is given only at sites where every carrier is on or beside the defect, and the spin on the Ta changes in both steps with no bond between anions made or broken, so its mean needn't be the difference of the mean levels. A carrier counts as spread if under about half of it lies in a sphere of 15 atoms' volume. So small a cell can't hold a shallow, hydrogen-like state. A state with no unpaired electron is spin-restricted. Each method has its own state of each charge, which is the lowest that it found, except that one with a spread carrier has to be 0.7 eV lower to count, and one with a carrier trapped elsewhere 0.5 eV. Charges that weren't tried can be lower, as the film itself can trap further carriers. A bond is any contact within 0.45 Å of the covalent radii's sum that no third atom bridges at over 80°. Formation energies have the Fermi level at the method's own valence edge, and exchange atoms with bcc Ta and Si. They leave out what the glass itself gained, where undoing the defect shows a gain. If the Ta held all the change, its formal valence would be the charge plus 4. An atom's spin or share is that in its Voronoi cell.", "charges_tried": ["+1", "0", "−1"], "site": "2 of 6", "place_angstrom": [3.22, 4.07, 4.69], "bonds_of_the_Si_that_was_there_in_r2scan": "N at 1.72, N at 1.73, N at 1.74, N at 1.74 Å", "the_host_cells_atoms_by_number_of_bonds_in_r2scan": {"N": {"2": 1, "3": 60, "4": 3}, "Si": {"4": 46, "5": 2}}, "structure_before_relaxing_made_from_the_r2scan_host": {"lattice_angstrom": [[10.619, -0.158, -0.106], [-0.158, 10.69, -0.141], [-0.106, -0.141, 10.479]], "positions_angstrom": {"N1": [0.55, 4.46, 7.62], "N2": [4.6, 6.64, 1.6], "N3": [0.06, 0.04, 9.48], "N4": [8.17, 7.61, 5.54], "N5": [5.01, 1.41, 7.91], "N6": [9.99, 6.92, 7.73], "N7": [3.79, 0.19, 2.84], "N8": [1.54, 6.43, 2.78], "N9": [5.34, 2.45, 2.53], "N10": [9.63, 4.79, 9.61], "N11": [8.57, 9.39, 0.23], "N12": [2.85, 2.61, 3.83], "N13": [8.96, 4.4, 1.33], "N14": [6.06, 8.9, 1.23], "N15": [9.39, 5.34, 3.94], "N16": [0.97, 1.73, 7.36], "N17": [8.9, 1.53, 7.37], "N18": [7.3, 2.91, 9.3], "N19": [1.65, 4.62, 5.12], "N20": [2.07, 8.1, 8.61], "N21": [0.48, 9.07, 1.73], "N22": [0.34, 3.34, 2.8], "N23": [2.88, 5.61, 7.9], "N24": [4.03, 3.67, 6.18], "N25": [1.42, 6.94, 6.08], "N26": [4.28, 9.87, 5.14], "N27": [3.47, 9.45, 0.34], "N28": [5.15, 1.53, 4.97], "N29": [1.36, 10.52, 4.1], "N30": [-0.05, 8.21, 4.43], "N31": [8.09, 2.64, 3.16], "N32": [10.11, 2.69, 4.92], "N33": [9.4, 1.93, 0.3], "N34": [3.03, 3.09, 8.62], "N35": [6.72, 2.96, 6.47], "N36": [8.3, 8.12, 2.8], "N37": [1.63, 1.11, 1.49], "N38": [6.93, 7.29, 7.66], "N39": [3.98, 5.3, 3.74], "N40": [2.85, 8.22, 4.15], "N41": [4.43, 7.19, 9.51], "N42": [4.89, 9.41, 8.45], "N43": [5.58, 4.73, 8.1], "N44": [5.77, 7.71, 4.06], "N45": [2.2, 6.57, 0.4], "N46": [4.1, 1.62, 0.25], "N47": [9.72, 0.06, 5.54], "N48": [6.36, 5.55, 5.37], "N49": [7.35, 0.08, 9.34], "N50": [6.81, -0.2, 6.52], "N51": [6.74, 5.3, 2.7], "N52": [0.83, 9.57, 6.78], "N53": [9.88, 0.44, 2.74], "N54": [7.0, 0.95, 1.13], "N55": [2.98, 3.95, 1.55], "N56": [4.83, 7.48, 6.45], "N57": [7.17, 5.92, -0.07], "N58": [9.87, 6.99, 0.83], "N59": [8.34, 4.55, 7.32], "N60": [5.41, 4.22, 0.36], "N61": [8.78, 9.35, 7.65], "N62": [2.68, 0.18, 8.81], "N63": [6.59, 10.54, 3.47], "N64": [0.72, 2.88, 10.04], "Si65": [0.19, 9.79, 5.16], "Si66": [4.62, 8.1, 0.63], "Si67": [0.58, 10.62, 2.52], "Si68": [3.36, 0.32, 1.18], "Si69": [1.91, 2.86, 2.38], "Si70": [5.16, 2.37, 6.41], "Si71": [6.01, 0.01, 8.06], "Si72": [8.54, 7.73, 7.23], "Si73": [5.89, 0.03, 5.09], "Si74": [6.84, 1.52, 2.72], "Si75": [4.31, 8.19, 5.04], "Si76": [7.69, 1.59, 10.31], "Si77": [8.51, -0.06, 6.72], "Si78": [5.98, 5.63, 1.19], "Si79": [5.6, 5.83, 3.87], "Si80": [3.21, 9.35, 9.07], "Si81": [0.13, 4.29, 4.31], "Si82": [1.45, 7.29, 4.33], "Si83": [6.7, 8.83, 2.92], "Si84": [3.69, 1.57, 9.02], "Si85": [9.71, 1.98, 3.33], "Si86": [8.93, 9.93, 9.21], "Si87": [9.95, 3.58, 0.15], "Si88": [8.23, 4.39, 2.87], "Si89": [1.65, 5.39, 6.66], "Si90": [4.47, 3.08, 1.15], "Si91": [3.94, 4.32, 7.79], "Si92": [1.3, 3.11, 8.44], "Si93": [10.22, 1.64, 6.21], "Si94": [6.99, 10.07, 0.37], "Si95": [4.25, 1.71, 3.57], "Si96": [9.39, 8.5, 1.46], "Si97": [3.05, 5.73, 2.02], "Si98": [9.09, 7.19, 4.14], "Si99": [6.51, 7.19, 5.89], "Si100": [0.37, 1.46, 0.15], "Si101": [1.14, 0.17, 8.07], "Si102": [8.85, 5.76, 0.32], "Si103": [7.93, 2.86, 7.65], "Si104": [2.77, 6.66, 9.3], "Si105": [0.94, 7.31, 1.36], "Si106": [5.31, 7.75, 8.09], "Si107": [6.71, 4.64, 6.7], "Si108": [2.96, 9.94, 4.0], "Si109": [6.38, 4.36, 9.57], "Si110": [0.9, 7.96, 7.35], "Si111": [9.78, 5.19, 8.0], "Ta112": [3.22, 4.07, 4.69]}}, "gap_in_hse06_ev": 4.48, "gap_in_r2scan_ev": 3.59, "levels": [{"charges": "+1/0", "above_valence_edge_in_hse06_ev": 2.09, "below_conduction_edge_in_hse06_ev": 2.39, "above_valence_edge_in_r2scan_ev": 1.41}, {"charges": "0/−1", "above_valence_edge_in_hse06_ev": 2.1, "below_conduction_edge_in_hse06_ev": 2.38, "above_valence_edge_in_r2scan_ev": 1.57}], "vertical_levels": [{"from_charge": "+1", "to_charge": "0", "above_valence_edge_in_hse06_ev": 3.6, "below_conduction_edge_in_hse06_ev": 0.88}, {"from_charge": "0", "to_charge": "+1", "above_valence_edge_in_hse06_ev": 0.56, "below_conduction_edge_in_hse06_ev": 3.92}, {"from_charge": "0", "to_charge": "−1", "above_valence_edge_in_hse06_ev": 3.15, "below_conduction_edge_in_hse06_ev": 1.32}, {"from_charge": "−1", "to_charge": "0", "above_valence_edge_in_hse06_ev": 1.2, "below_conduction_edge_in_hse06_ev": 3.28}], "u_by_charge_in_hse06_ev": {"0": 0.01}, "states_in_hse06": [{"charge": "+1", "unpaired_electrons": 0, "lowest_of_the_charges_tried_at_fermi_levels": "below 2.09 eV", "formation_energy_in_r2scan_ev": 0.35, "correction_included_in_hse06_ev": 0.4, "bonds_of_the_added_Ta": "N at 1.89, N at 1.90, N at 1.91, N at 1.93 Å", "unpaired_electrons_tried_in_either_method": [0], "starts": {"HSE06": 1, "r²SCAN": 7}, "largest_force_ev_per_angstrom": 0.037, "relaxed_positions_of_atoms_that_moved_over_0.15_angstrom": {"N12": [2.77, 2.44, 3.7], "N24": [4.08, 3.63, 6.35], "N39": [4.05, 5.44, 3.68]}}, {"charge": "0", "unpaired_electrons": 1, "carriers": "on or beside the defect", "lowest_of_the_charges_tried_at_fermi_levels": "above 2.09 eV and below 2.10 eV", "formation_energy_in_r2scan_ev": 1.76, "bonds_of_the_added_Ta": "N at 1.82, N at 1.94, N at 2.00, N at 2.02 Å", "atoms_with_most_spin": [{"atom": "Si89", "spin": 0.29, "from_the_added_atom_angstrom": 2.6, "bonds": "N at 1.67, N at 1.74, N at 1.76, N at 2.01 Å"}, {"atom": "Ta112", "spin": 0.25}, {"atom": "N19", "spin": 0.15, "from_the_added_atom_angstrom": 2.0, "bonds": "Si at 1.69, Si at 1.93, Si at 2.01, Ta at 2.02 Å"}], "unpaired_electrons_tried_in_either_method": [1], "starts": {"HSE06": 1, "r²SCAN": 9}, "largest_force_ev_per_angstrom": 0.032, "relaxed_positions_of_atoms_that_moved_over_0.15_angstrom": {"N8": [1.56, 6.5, 2.61], "N12": [2.69, 2.52, 3.78], "N15": [9.22, 5.34, 3.83], "N19": [1.3, 5.14, 4.77], "N22": [0.23, 3.36, 2.64], "N24": [4.1, 3.61, 6.36], "N25": [1.61, 7.0, 6.19], "N30": [-0.02, 8.04, 4.47], "N39": [4.11, 5.44, 3.95], "N45": [2.1, 6.59, 0.26], "Si81": [-0.06, 4.36, 4.15], "Si82": [1.46, 7.02, 4.36], "Si97": [2.87, 5.81, 1.67], "Ta112": [3.09, 4.19, 4.8]}}, {"charge": "−1", "unpaired_electrons": 0, "carriers": "on or beside the defect", "lowest_of_the_charges_tried_at_fermi_levels": "above 2.10 eV", "formation_energy_in_r2scan_ev": 3.33, "correction_included_in_hse06_ev": -0.01, "bonds_of_the_added_Ta": "N at 1.84, N at 1.98, N at 2.02, N at 2.07, Si at 2.48 Å", "other_minima": [{"uncorrected_energy_over_this_in_hse06_ev": 1.12, "unpaired_electrons": 2, "carriers": "some trapped elsewhere in the film"}], "unpaired_electrons_tried_in_either_method": [0, 2], "starts": {"HSE06": 2, "r²SCAN": 15}, "largest_force_ev_per_angstrom": 0.035, "relaxed_positions_of_atoms_that_moved_over_0.15_angstrom": {"N8": [1.59, 6.61, 2.56], "N12": [2.62, 2.5, 3.81], "N13": [8.75, 4.35, 1.29], "N15": [9.15, 5.33, 3.82], "N19": [1.26, 5.17, 4.51], "N22": [0.16, 3.37, 2.47], "N23": [2.99, 5.62, 8.06], "N24": [4.16, 3.61, 6.33], "N25": [1.54, 6.91, 6.18], "N30": [-0.04, 8.03, 4.44], "N32": [10.2, 2.68, 4.74], "N39": [4.05, 5.55, 4.07], "N40": [2.81, 8.09, 4.22], "N45": [2.08, 6.61, 0.21], "N51": [6.58, 5.27, 2.68], "Si81": [-0.11, 4.39, 4.07], "Si82": [1.44, 6.98, 4.34], "Si85": [9.62, 1.96, 3.21], "Si87": [10.01, 3.55, 0.35], "Si88": [8.04, 4.37, 2.82], "Si89": [1.87, 5.36, 6.74], "Si95": [4.09, 1.66, 3.63], "Si97": [2.84, 5.84, 1.64], "Si105": [0.87, 7.41, 1.25], "Si108": [2.91, 9.79, 3.98], "Ta112": [3.02, 4.24, 4.85]}}]}